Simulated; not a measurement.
{"guest": "Ru", "face": "Mo(100)", "about": "Ru in place of Mo, from the face inwards. That bears on whether it gathers at the face of a growing film of Mo, or is buried in it.", "method": "Plane-wave PAW DFT in VASP 6.6.1, with its usual datasets at 450 eV. rev-vdW-DF2 made the structures, from the proposals of the learned potential PET-MAD. RPBE, BEEF-vdW and r²SCAN+rVV10 are single points on those, with all lengths scaled to each one's own lattice. The face is an ideal one, in a small cell with no other defect, and energies are electronic unless they say otherwise. The slab is Mo56, 9.3 Å thick with its lowest 16 atoms held, in a cell of 0.79 nm² by 22.9 Å. Its k-mesh is 3×3 for structures and 4×4 shifted for energies, which are extrapolated from a Gaussian smearing of 0.2 eV, and have a dipole correction. The slab's runs have no spin, and each state was tested for a magnet from one start in rev-vdW-DF2. Against rev-vdW-DF2's, lengths are +0.9% in RPBE, +0.6% in BEEF-vdW, +0.0% in r²SCAN+rVV10. The guest is counted from solid Ru, and the atom that it replaces from solid Mo.", "search": "One Mo atom was replaced in each of 4 of its planes. At each site, PET-MAD relaxed 32 starts up to 1.5 Å off the site, and DFT the lowest one or two that stayed within 2.4 Å of it and left the other atoms on theirs. Any structure in which whole planes of the film had slid was set aside, even if lower, since these values are for the unfaulted film. The guest may be lower between the atoms, on top of the face, or where a neighbour has filled the site, none of which is sought here, and nor is any barrier.", "known_errors": ["Our check against measurements, mostly quoted ones, had only lone atoms in pure metals, with no halogen and only two on a lattice site. It added the interstitials' zero-point energies. For the deepest H's energy against the enthalpy of solution in the bulk, in 14 cases (H), rev-vdW-DF2 was off by a mean 0.11 eV (24% of their mean size), and by 21% in the changes between them, which met our mark. The first figure is 42% in RPBE, 52% in BEEF-vdW and 23% in r²SCAN+rVV10. For the face's state against the deepest, beside the enthalpy of segregation, in 15 cases (C, S, Si and H), rev-vdW-DF2 was off by a mean 0.29 eV (23% of their mean size), and by 56% in the changes between them, which missed our mark. The first figure is 25% in RPBE, 25% in BEEF-vdW and 30% in r²SCAN+rVV10. Those on a lattice site were off by 0.70 eV (50%) and 0.75 eV (79%), against measurements that we had marked beforehand as weak.", "In random samples, the differences between a case's states and tops moved by a mean 0.01 eV (1% of their mean size) and at most 0.10 eV, in 174 cases, with two more k-points each way in rev-vdW-DF2. Lone atoms' formation energies then moved by a mean 0.01 eV (1% of their mean size) and at most 0.14 eV, in 171 cases. The Bader charges' grid wasn't tested.", "Our DFT code, a second code with its own datasets, differed on the energies between states and tops by a mean 0.02 eV (1% of their mean size) and at most 0.14 eV, in 122 cases, and in r²SCAN+rVV10 by a mean 0.02 eV (1% of their mean size) and at most 0.15 eV, in 122 cases. It didn't repeat the formation energies.", "On lattice sites, a larger slab moved those differences in rev-vdW-DF2 by a mean 0.11 eV (13% of their mean size) and at most 0.53 eV, in 18 cases, and the formation energies by a mean 0.09 eV (5% of their mean size) and at most 0.59 eV, in 20 cases.", "Between the atoms, a larger slab moved those differences in rev-vdW-DF2 by a mean 0.08 eV (4% of their mean size) and at most 0.37 eV, in 9 cases, and the formation energies by a mean 0.05 eV (4% of their mean size) and at most 0.20 eV, in 9 cases.", "With three times the starts, on the same potential, 1 of 119 states and 1 of 15 tops were new or over 0.05 eV lower."], "sites": [{"site_under_the_outermost_atoms_Å": 0.0, "the_guest_lies": "in the site", "formation_energy_eV": {"rev-vdW-DF2": -0.43, "RPBE": -0.45, "BEEF-vdW": -0.49, "r²SCAN+rVV10": -0.31, "range": "0.18 eV, 43% of their mean size", "signs": "agree"}, "energy_over_that_at_4.6_Å_eV": {"rev-vdW-DF2": -0.83, "RPBE": -0.85, "BEEF-vdW": -0.87, "r²SCAN+rVV10": -0.71, "range": "0.16 eV, 20% of their mean size", "signs": "agree"}, "in_rev-vdW-DF2": {"move_off_the_site_Å": 0.25, "height_over_the_clean_face's_outermost_atoms_Å": -0.12, "nearest_neighbours_Å": {"Mo": [2.6, 2.6, 2.6, 2.6, 2.91, 3.08, 3.08, 3.09, 3.09]}, "bader_charge_e": -0.67, "largest_move_of_a_film_atom_Å": 0.27, "it_and_its_neighbours_Å": "Ru 0.00 0.00 -0.12; Mo 2.25 0.00 -1.43; Mo 0.00 2.25 -1.43; Mo -2.25 0.00 -1.43; Mo 0.00 -2.25 -1.43; Mo 0.00 0.00 -3.03; Mo -2.18 2.18 -0.04; Mo 2.18 2.18 -0.04; Mo -2.18 -2.18 -0.04; Mo 2.18 -2.18 -0.04"}}, {"site_under_the_outermost_atoms_Å": 1.4, "the_guest_lies": "in the site", "formation_energy_eV": {"rev-vdW-DF2": 0.53, "RPBE": 0.51, "BEEF-vdW": 0.52, "r²SCAN+rVV10": 0.54, "range": "0.03 eV, 6% of their mean size", "signs": "agree"}, "energy_over_that_at_4.6_Å_eV": {"rev-vdW-DF2": 0.13, "RPBE": 0.11, "BEEF-vdW": 0.13, "r²SCAN+rVV10": 0.13, "range": "0.02 eV, 16% of their mean size", "signs": "agree"}, "in_rev-vdW-DF2": {"move_off_the_site_Å": 0.15, "height_over_the_clean_face's_outermost_atoms_Å": -1.39, "nearest_neighbours_Å": {"Mo": [2.51, 2.64, 2.64, 2.67, 2.71, 2.76, 2.76, 2.89, 3.01, 3.01]}, "bader_charge_e": -0.71, "largest_move_of_a_film_atom_Å": 0.07, "it_and_its_neighbours_Å": "Ru 0.00 0.00 -1.39; Mo 2.13 0.00 -0.05; Mo 0.40 -2.23 -0.02; Mo 0.40 2.23 -0.02; Mo -2.09 0.00 -3.06; Mo -2.33 0.00 0.00; Mo 0.18 2.22 -3.02; Mo 0.18 -2.22 -3.02; Mo 2.39 0.00 -3.02; Mo -2.04 2.22 -1.44; Mo -2.04 -2.22 -1.44"}}, {"site_under_the_outermost_atoms_Å": 3.0, "the_guest_lies": "in the site", "formation_energy_eV": {"rev-vdW-DF2": 0.61, "RPBE": 0.57, "BEEF-vdW": 0.57, "r²SCAN+rVV10": 0.6, "range": "0.04 eV, 7% of their mean size", "signs": "agree"}, "energy_over_that_at_4.6_Å_eV": {"rev-vdW-DF2": 0.21, "RPBE": 0.18, "BEEF-vdW": 0.18, "r²SCAN+rVV10": 0.2, "range": "0.03 eV, 16% of their mean size", "signs": "agree"}, "in_rev-vdW-DF2": {"move_off_the_site_Å": 0.02, "height_over_the_clean_face's_outermost_atoms_Å": -3.01, "nearest_neighbours_Å": {"Mo": [2.73, 2.74, 2.74, 2.74, 2.74, 2.74, 2.74, 2.78, 2.97, 3.13, 3.13, 3.13, 3.13, 3.15]}, "bader_charge_e": -0.71, "largest_move_of_a_film_atom_Å": 0.05, "it_and_its_neighbours_Å": "Ru 0.00 0.00 -3.01; Mo -2.22 0.00 -1.42; Mo -2.23 0.00 -4.60; Mo -0.04 2.24 -1.44; Mo -0.04 -2.24 -1.44; Mo 0.00 2.23 -4.60; Mo 0.00 -2.23 -4.60; Mo 2.24 0.00 -4.60; Mo 2.29 0.00 -1.43; Mo 0.21 0.00 -0.05; Mo 2.21 2.21 -3.03; Mo 2.21 -2.21 -3.03; Mo -2.22 2.21 -3.04; Mo -2.22 -2.21 -3.04; Mo 0.00 0.00 -6.16"}}, {"site_under_the_outermost_atoms_Å": 4.6, "the_guest_lies": "in the site", "formation_energy_eV": {"rev-vdW-DF2": 0.4, "RPBE": 0.39, "BEEF-vdW": 0.38, "r²SCAN+rVV10": 0.41, "range": "0.03 eV, 8% of their mean size", "signs": "agree"}, "in_rev-vdW-DF2": {"move_off_the_site_Å": 0.02, "height_over_the_clean_face's_outermost_atoms_Å": -4.62, "nearest_neighbours_Å": {"Mo": [2.74, 2.74, 2.74, 2.74, 2.75, 2.75, 2.75, 2.75, 3.11, 3.12, 3.12, 3.12, 3.12, 3.13]}, "bader_charge_e": -0.75, "largest_move_of_a_film_atom_Å": 0.05, "it_and_its_neighbours_Å": "Ru 0.00 0.00 -4.62; Mo 0.00 -2.24 -6.20; Mo 0.00 2.24 -6.20; Mo 2.24 0.00 -6.20; Mo -2.24 0.00 -6.20; Mo -2.23 0.00 -3.02; Mo 0.00 2.24 -3.03; Mo 0.00 -2.24 -3.02; Mo 2.24 0.00 -3.02; Mo 0.00 0.00 -7.73; Mo 2.20 2.21 -4.60; Mo 2.20 -2.21 -4.60; Mo -2.21 2.21 -4.60; Mo -2.21 -2.21 -4.60; Mo 0.02 0.00 -1.49"}}], "run_times": ["rev-vdW-DF2 single points on a crystal at several volumes in VASP, 2 runs (1 to 2 atoms): 353 to 370 s each on 16 vCPUs (AMD EPYC).", "RPBE single points on a crystal at several volumes in VASP, 2 runs (1 to 2 atoms): 25 to 45 s each on 16 vCPUs (AMD EPYC).", "BEEF-vdW single points on a crystal at several volumes in VASP, 2 runs (1 to 2 atoms): 384 to 420 s each on 16 vCPUs (AMD EPYC).", "r²SCAN+rVV10 single points on a crystal at several volumes in VASP, 2 runs (1 to 2 atoms): 94 to 132 s each on 16 vCPUs (AMD EPYC).", "a search with the learned potential PET-MAD, 5 runs (56 atoms): 49 to 94 s each on 16 vCPUs (AMD EPYC).", "rev-vdW-DF2 relaxation of a slab in VASP, with the learned potential PET-MAD choosing the steps, 8 runs (56 atoms): 1,447 to 3,651 s each on 16 vCPUs (AMD EPYC, Intel Xeon).", "rev-vdW-DF2 single point on a slab in VASP, with Bader's charges by critic2, 5 runs (56 atoms): 910 to 1,481 s each on 16 vCPUs (AMD EPYC, Intel Xeon).", "RPBE, BEEF-vdW and r²SCAN+rVV10 single points on a slab in VASP, 5 runs (56 atoms): 2,326 to 4,577 s each on 16 vCPUs (AMD EPYC, Intel Xeon).", "rev-vdW-DF2 test for spin in VASP, 5 runs (56 atoms): 2,787 to 16,057 s each on 16 vCPUs (AMD EPYC, Intel Xeon)."]}